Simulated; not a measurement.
{"material": "amorphous SiO₂/largely crystalline HfO₂ with an oxide layer of 50% Al and 50% W", "family": "dipole layers between amorphous silica and largely crystalline hafnia", "design": {"dopant": "Al", "codopant": "W", "share": 50}, "added_cations_1e14_per_cm2": {"Al": 3.63, "W": 3.63}, "method": "Learned potentials made this structure. NEP89 quenched the two films, and PET-MAD relaxed them, and then, with every mass set to 25 u, melted the middle of the stack at 5000 K, held it at 3200 K for 4.5 ps, cooled it to 1400 K in 9 ps and then to 100 K, and relaxed it. r²SCAN at 500 eV (PAW, Γ point, dipole correction) then relaxed it for up to 12 steps, towards 0.12 eV/Å. Atoms tagged 0 stayed where the potentials put them, and those tagged 2 moved as one body. The undoped stacks' and crystalline oxides' values were calculated beforehand in the DFT code, with the same PAW files. A threshold shift is the vacuum step of a blank, which is the same stack with a layer of HfO₂, less this stack's.", "check_against_measurements": "This method missed its check: for six elements, differences between mean shifts were 0.32 V off, where 0.25 was allowed and predicting no change gives 0.44. That supports a large change's direction, and not its size. The other quantities are unchecked. Measured with Al alone, in other stacks: +40 mV for each 10¹⁴/cm² (Suarez-Segovia et al., IEEE Electron Device Letters), and +0.12 V for 0.56 nm of its oxide (Zheng et al., IEEE Transactions on Electron Devices, 2022). No measured shift was compared for W.", "limits": "There is no silicon channel, gate metal or fixed charge, and the layer was put at the interface by hand. The potentials have no explicit long-range electrostatics. PET-MAD's energies favour large dipoles more than r²SCAN's do, so it probably exaggerates differences between layers. The slab's free faces can set its gap. The melt's height is fixed by an assumed volume for each oxide, which the added thickness mostly repeats.", "note": "This is one small glass. Its step scatters from glass to glass by 0.6 to 1.2 V, depending on the layer, so only the mean of many is a prediction. A state's shares are as the DFT code divides it among the atoms, and another division would give other shares.", "zero_of_the_shifts": "The blank only adds HfO₂ to HfO₂, which should shift nothing, yet its vacuum step lies 0.26 ± 0.05 V from that of the stack with no layer, for an unknown cause. So the zero of these shifts is unsure by about that much, and those from the blank were mostly more negative than the measured ones.", "threshold_shift_of_all_cells_V": {"mean": 0.095, "standard_error": 0.073, "cells": 124, "mean_from_the_stack_with_no_layer": 0.362}, "r2SCAN": {"vacuum_step_hafnia_less_silica_eV": -0.465, "slab_gap_eV": 2.577, "highest_filled_state_shares": {"O": 0.96, "Si": 0.0, "Hf": 0.04, "W": 0.0, "Al": 0.0}, "lowest_empty_state_shares": {"O": 0.4, "Si": 0.0, "Hf": 0.02, "W": 0.57, "Al": 0.01}, "threshold_shift_V": -1.357, "largest_force_left_eV_per_angstrom": 0.101, "dopants": {"Al": {"effective_coordination_number": 4.31, "oxygen_bond_angstrom": 1.804, "share_of_its_oxygens_on_Si": 0.21, "share_of_its_oxygens_on_Hf": 0.5}, "W": {"effective_coordination_number": 4.34, "oxygen_bond_angstrom": 1.822, "share_of_its_oxygens_on_Si": 0.12, "share_of_its_oxygens_on_Hf": 0.41}}, "Si_O_Si_bridges": 45, "oxygens_on_one_Si": 6, "O_O_bonds": 0}, "structure_from_the_learned_potentials": {"cell_angstrom": [10.5, 10.5, 29.0], "elements": "O O Si O O O O O O Si Si Si Si O O Si O Si O O O Si Si O O Si O O Si O O O O Si O Si Si O O Si O O O O O O O O Si O O O Si O O O O Si Si Si Si O Si Si O O O O O Si O O Hf O O Hf O Hf Hf O O O Hf Hf O O Hf O Hf O Hf O O O Hf O Hf O O O O O Hf O O O O O O O O O O O O O O O O Hf O O Hf Hf O O O Hf O O Hf Hf O O O Hf O O Hf Hf O Hf Hf Hf O W O O O O O O O O O O O Al O W W W O O O Al O Al O Al", "tags": "11001001010010001110111011101010100111100110100101100101011000010011101021212121212121112222221211111221222211121111211111121122221122221221212211111111111111111111111111", "positions_angstrom": [[9.137, 3.491, 15.284], [4.447, 8.613, 9.601], [0.344, 5.976, 5.935], [9.718, 9.804, 5.124], [3.761, 4.453, 10.022], [4.152, 6.838, 7.622], [7.251, 0.693, 5.008], [10.163, 6.409, 14.201], [0.529, 8.757, 7.242], [6.925, 0.248, 11.091], [0.458, 9.596, 8.614], [3.5, 6.407, 6.195], [7.271, 7.123, 11.922], [6.832, 5.11, 6.485], [0.654, 3.058, 7.667], [5.507, 4.121, 6.353], [6.91, 10.491, 9.482], [9.396, 9.377, 11.074], [8.016, 5.504, 8.926], [6.113, 8.684, 7.628], [2.826, 2.311, 8.614], [4.143, 3.168, 9.034], [8.201, 4.724, 10.345], [4.323, 5.068, 5.738], [0.388, 9.581, 11.725], [1.715, 8.729, 11.223], [1.866, 4.04, 11.703], [5.189, 3.599, 7.861], [1.228, 2.053, 8.762], [5.562, 2.706, 5.481], [7.785, 5.674, 11.564], [8.28, 10.356, 7.211], [6.597, 1.606, 11.881], [6.818, 10.139, 7.894], [4.544, 0.043, 5.091], [10.42, 3.009, 14.446], [3.467, 4.399, 11.67], [5.759, 9.795, 11.687], [9.61, 9.3, 9.468], [5.759, 1.071, 5.645], [3.595, 9.379, 7.242], [1.332, 7.344, 12.065], [4.98, 2.126, 9.942], [9.48, 6.137, 6.865], [10.232, 3.046, 12.808], [8.721, 3.647, 7.215], [3.735, 7.748, 5.233], [1.647, 8.948, 9.61], [0.486, 8.895, 5.608], [0.733, 2.216, 10.301], [8.482, 8.095, 11.477], [1.92, 6.02, 6.413], [4.563, 8.34, 8.046], [7.041, 3.608, 10.423], [1.916, 9.595, 5.163], [5.727, 7.332, 11.425], [0.292, 7.362, 5.039], [4.774, 8.643, 11.162], [5.843, 2.788, 11.141], [8.717, 0.44, 5.74], [3.476, 9.358, 5.614], [0.119, 4.393, 5.456], [10.071, 3.192, 6.45], [0.392, 3.41, 11.383], [9.642, 1.796, 5.738], [0.574, 0.648, 8.238], [0.412, 1.466, 14.748], [3.258, 8.916, 11.766], [4.737, 3.436, 12.136], [8.234, 5.179, 7.352], [8.471, 0.09, 11.544], [5.866, 0.78, 7.241], [6.62, 5.861, 22.466], [2.408, 6.745, 14.895], [4.872, 6.974, 22.175], [10.172, 6.92, 18.726], [6.619, 4.488, 23.938], [4.936, 4.355, 19.825], [1.373, 3.197, 23.566], [8.224, 0.396, 18.573], [3.122, 4.488, 23.936], [10.104, 5.626, 20.332], [8.372, 8.447, 23.561], [1.29, 0.199, 15.927], [1.374, 9.702, 21.979], [6.459, 8.459, 16.699], [8.338, 4.275, 19.797], [6.589, 0.252, 20.469], [3.12, 5.861, 22.463], [3.121, 9.738, 23.938], [10.121, 0.614, 22.462], [10.121, 4.49, 23.938], [3.122, 2.047, 23.992], [6.622, 7.297, 23.99], [1.359, 9.509, 19.861], [1.373, 4.452, 21.982], [3.058, 6.983, 18.717], [1.325, 8.155, 18.288], [4.622, 5.638, 18.182], [1.366, 0.424, 18.231], [10.058, 8.332, 20.161], [8.37, 4.452, 21.983], [8.372, 3.197, 23.565], [10.222, 0.398, 20.284], [10.122, 2.049, 23.99], [3.12, 7.297, 23.988], [4.872, 1.726, 22.175], [10.122, 7.3, 23.989], [6.632, 3.045, 19.64], [3.144, 8.343, 20.163], [8.865, 5.342, 18.109], [8.37, 9.702, 21.978], [10.15, 3.08, 19.964], [1.426, 3.086, 17.98], [2.666, 1.626, 16.385], [8.574, 2.846, 17.935], [8.371, 6.977, 22.174], [6.496, 8.354, 19.71], [6.658, 5.447, 20.33], [6.55, 1.98, 17.898], [3.037, 0.386, 20.236], [5.021, 0.358, 15.823], [10.043, 1.55, 18.639], [6.621, 0.611, 22.465], [1.394, 5.724, 18.415], [3.114, 3.112, 19.999], [10.121, 9.74, 23.931], [1.372, 8.447, 23.562], [4.871, 9.699, 21.98], [1.373, 1.729, 22.175], [8.141, 9.387, 19.945], [1.388, 4.244, 19.81], [4.872, 4.45, 21.98], [6.622, 2.047, 23.991], [6.622, 9.738, 23.937], [4.872, 8.445, 23.564], [3.157, 5.636, 20.317], [8.371, 1.728, 22.174], [3.121, 0.612, 22.466], [3.158, 1.663, 18.565], [1.371, 6.977, 22.173], [4.954, 9.586, 19.848], [10.12, 5.862, 22.466], [4.872, 3.196, 23.564], [2.806, 9.38, 15.737], [6.758, 7.215, 15.288], [9.751, 4.277, 10.572], [7.306, 0.626, 16.346], [7.168, 7.118, 13.534], [4.208, 8.585, 17.864], [0.642, 8.989, 14.582], [5.099, 8.285, 14.636], [6.614, 3.734, 16.696], [8.338, 8.678, 15.197], [5.314, 5.931, 15.428], [4.975, 0.638, 18.46], [3.636, 5.529, 12.814], [5.024, 4.529, 16.805], [9.915, 0.042, 16.715], [8.306, 9.686, 16.679], [4.56, 9.245, 16.098], [1.02, 7.39, 13.926], [1.17, 3.895, 14.966], [4.646, 3.091, 17.976], [8.748, 8.39, 17.996], [2.14, 3.325, 16.266], [7.828, 5.983, 15.929], [3.709, 5.587, 14.55], [3.552, 4.318, 15.817], [8.347, 4.262, 16.641]]}, "structure_after_r2SCAN": {"cell_angstrom": [10.5, 10.5, 29.0], "elements": "O O Si O O O O O O Si Si Si Si O O Si O Si O O O Si Si O O Si O O Si O O O O Si O Si Si O O Si O O O O O O O O Si O O O Si O O O O Si Si Si Si O Si Si O O O O O Si O O Hf O O Hf O Hf Hf O O O Hf Hf O O Hf O Hf O Hf O O O Hf O Hf O O O O O Hf O O O O O O O O O O O O O O O O Hf O O Hf Hf O O O Hf O O Hf Hf O O O Hf O O Hf Hf O Hf Hf Hf O W O O O O O O O O O O O Al O W W W O O O Al O Al O Al", "tags": "11001001010010001110111011101010100111100110100101100101011000010011101021212121212121112222221211111221222211121111211111121122221122221221212211111111111111111111111111", "positions_angstrom": [[9.084, 3.312, 15.118], [4.421, 8.626, 9.591], [0.344, 5.976, 5.935], [9.718, 9.804, 5.124], [3.711, 4.405, 9.952], [4.152, 6.838, 7.622], [7.251, 0.693, 5.008], [10.12, 6.204, 14.1], [0.529, 8.757, 7.242], [6.906, 0.176, 11.108], [0.458, 9.596, 8.614], [3.5, 6.407, 6.195], [7.27, 7.024, 11.817], [6.832, 5.11, 6.485], [0.654, 3.058, 7.667], [5.507, 4.121, 6.353], [6.906, 10.462, 9.489], [9.383, 9.312, 11.062], [8.005, 5.492, 8.916], [6.113, 8.684, 7.628], [2.855, 2.253, 8.515], [4.138, 3.121, 8.995], [8.223, 4.64, 10.288], [4.323, 5.068, 5.738], [0.374, 9.498, 11.718], [1.695, 8.646, 11.201], [1.867, 4.022, 11.69], [5.189, 3.599, 7.861], [1.263, 2.035, 8.72], [5.562, 2.706, 5.481], [7.792, 5.564, 11.512], [8.28, 10.356, 7.211], [6.566, 1.547, 11.866], [6.818, 10.139, 7.894], [4.544, 0.043, 5.091], [10.382, 2.85, 14.3], [3.467, 4.378, 11.599], [5.743, 9.715, 11.696], [9.603, 9.314, 9.454], [5.759, 1.071, 5.645], [3.595, 9.379, 7.242], [1.284, 7.225, 11.961], [4.965, 2.084, 9.909], [9.48, 6.137, 6.865], [10.192, 2.956, 12.672], [8.721, 3.647, 7.215], [3.735, 7.748, 5.233], [1.636, 8.929, 9.598], [0.486, 8.895, 5.608], [0.816, 2.188, 10.263], [8.483, 7.997, 11.383], [1.92, 6.02, 6.413], [4.563, 8.34, 8.046], [7.087, 3.496, 10.343], [1.916, 9.595, 5.163], [5.738, 7.256, 11.299], [0.292, 7.362, 5.039], [4.761, 8.569, 11.15], [5.86, 2.736, 11.092], [8.717, 0.44, 5.74], [3.476, 9.358, 5.614], [0.119, 4.393, 5.456], [10.071, 3.192, 6.45], [0.415, 3.378, 11.309], [9.642, 1.796, 5.738], [0.574, 0.648, 8.238], [0.392, 1.304, 14.541], [3.237, 8.8, 11.759], [4.758, 3.44, 12.057], [8.234, 5.179, 7.352], [8.443, -0.006, 11.582], [5.866, 0.78, 7.241], [6.57, 5.634, 22.242], [2.353, 6.593, 14.83], [4.822, 6.748, 21.95], [10.132, 6.727, 18.5], [6.569, 4.261, 23.714], [4.893, 4.162, 19.617], [1.323, 2.97, 23.342], [8.163, 0.197, 18.35], [3.072, 4.262, 23.712], [10.06, 5.419, 20.105], [8.322, 8.221, 23.337], [1.272, 0.058, 15.748], [1.324, 9.476, 21.755], [6.421, 8.366, 16.539], [8.293, 4.069, 19.587], [6.545, 0.034, 20.235], [3.07, 5.634, 22.239], [3.071, 9.511, 23.714], [10.072, 0.388, 22.238], [10.071, 4.264, 23.714], [3.072, 1.82, 23.768], [6.572, 7.07, 23.766], [1.312, 9.302, 19.639], [1.323, 4.225, 21.758], [3.011, 6.79, 18.495], [1.28, 7.973, 18.054], [4.579, 5.458, 17.983], [1.322, 0.242, 18.005], [10.017, 8.112, 19.943], [8.32, 4.226, 21.759], [8.322, 2.97, 23.341], [10.165, 0.179, 20.054], [10.072, 1.822, 23.766], [3.071, 7.07, 23.764], [4.822, 1.499, 21.951], [10.072, 7.073, 23.765], [6.575, 2.839, 19.44], [3.096, 8.132, 19.941], [8.828, 5.152, 17.902], [8.32, 9.475, 21.754], [10.11, 2.872, 19.756], [1.401, 2.909, 17.78], [2.648, 1.472, 16.181], [8.511, 2.663, 17.753], [8.321, 6.75, 21.95], [6.448, 8.142, 19.463], [6.613, 5.24, 20.103], [6.486, 1.801, 17.688], [2.988, 0.173, 20.007], [4.991, 0.248, 15.614], [9.985, 1.355, 18.442], [6.571, 0.385, 22.241], [1.353, 5.536, 18.193], [3.068, 2.906, 19.796], [10.071, 9.514, 23.707], [1.323, 8.221, 23.338], [4.821, 9.472, 21.756], [1.323, 1.502, 21.951], [8.091, 9.172, 19.723], [1.342, 4.055, 19.599], [4.822, 4.223, 21.756], [6.572, 1.82, 23.767], [6.572, 9.512, 23.712], [4.822, 8.218, 23.34], [3.102, 5.431, 20.092], [8.321, 1.501, 21.95], [3.071, 0.385, 22.242], [3.119, 1.475, 18.364], [1.321, 6.75, 21.949], [4.912, 9.381, 19.628], [10.071, 5.636, 22.242], [4.822, 2.969, 23.34], [2.787, 9.273, 15.447], [6.725, 7.102, 15.161], [9.788, 4.234, 10.465], [7.287, 0.521, 16.122], [7.137, 6.976, 13.416], [4.13, 8.432, 17.626], [0.544, 8.782, 14.489], [5.08, 8.154, 14.449], [6.571, 3.578, 16.499], [8.275, 8.565, 14.988], [5.278, 5.814, 15.309], [4.933, 0.446, 18.245], [3.642, 5.542, 12.699], [4.99, 4.366, 16.608], [9.872, -0.048, 16.495], [8.281, 9.581, 16.466], [4.521, 9.136, 15.891], [0.967, 7.205, 13.828], [1.118, 3.744, 14.825], [4.599, 2.912, 17.76], [8.748, 8.244, 17.749], [2.126, 3.169, 16.085], [7.778, 5.851, 15.781], [3.694, 5.507, 14.436], [3.529, 4.162, 15.61], [8.295, 4.092, 16.458]]}, "run_times": ["melt and quench of 2 cells with the learned potential PET-MAD, 64 runs (170 atoms): 2,884 to 5,459 s each on 4 vCPUs (AMD EPYC).", "r²SCAN relaxation, 127 runs (170 atoms): 126 to 1,342 s each on 16 vCPUs (AMD EPYC, Intel Xeon).", "HSE06 single point, 4 runs (170 atoms): 478 to 1,537 s each on 16 vCPUs (AMD EPYC, Intel Xeon)."]}